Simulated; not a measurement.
{"formula": "RbZnP", "space_group": "P-6m2", "property": "relaxed structure and formation energy", "method": {"name": "r²SCAN+rVV10", "program": "dft"}, "notes": ["A learned potential took the relaxation's first steps, and DFT finished it. No distortion of lower symmetry was looked for, except any that an order of spins or orbitals brings, so the crystal may be unstable against one.", "The hull is built from a list of measured and predicted phases of these elements, in the same method. Most of those were relaxed by a learned potential and then loosely by DFT, which in a few left the potential's cell as it was.", "The formation energy is relative to bcc Rb, hcp Zn and black P (measured enthalpies usually start from red P or else from white P, which lies higher)."], "caution": "Some of these results are doubtful; see the notes after them.", "values": {"formation_energy_eV_per_atom": -0.549, "energy_above_hull_meV_per_atom": 0, "cohesive_energy_eV_per_atom": 2.57, "band_gap_eV": 1.06, "gap_is_direct": false, "least_direct_gap_eV": 1.14, "density_g_per_cm3": 3.93, "volume_Å3_per_atom": 25.63, "magnetic_order": "none", "dimensions_of_bonding": 3, "is_polar": false, "nearest_neighbours_Å": {"Zn–P": 2.35, "Rb–Zn": 3.57}, "neighbours": {"Rb": "6 Zn at 3.57 Å, 6 P at 3.57 Å and 6 Rb at 4.06 Å [distorted RbP₆ trigonal prism]", "Zn": "3 P at 2.35 Å and 6 Rb at 3.57 Å [ZnP₃ trigonal plane]", "P": "3 Zn at 2.35 Å and 6 Rb at 3.57 Å [PZn₃Rb₆ tricapped trigonal prism]"}, "lowest_mixture_of_other_formulas": [{"formula": "Rb2Zn5P4", "space_group": "Cmcm", "share_of_atoms": 0.611, "formation_energy_eV_per_atom": -0.445, "structure_is_by_analogy": true}, {"formula": "Rb4ZnP2", "space_group": "R-3m", "share_of_atoms": 0.389, "formation_energy_eV_per_atom": -0.491, "structure_is_by_analogy": true}], "energy_above_that_mixture_meV_per_atom": -86}, "structure": {"cell": {"a": 4.062, "c": 5.381}, "sites": [["Rb", "1a", 0, 0, 0], ["Zn", "1d", "1/3", "2/3", 0.5], ["P", "1f", "2/3", "1/3", 0.5]], "relaxed_in": "r²SCAN+rVV10", "before_relaxation": {"source": "a calculated one from the Alexandria database", "space_group": "P-6m2", "cell": {"a": 4.124, "c": 5.484}, "sites": [["Rb", "1a", 0, 0, 0], ["Zn", "1d", "1/3", "2/3", 0.5], ["P", "1f", "2/3", "1/3", 0.5]]}}, "notes_on_the_results": {"notes": ["Through its 3 P, Zn shares corners with 6 Zn (Zn–P–Zn 120°). That count leaves out Rb.", "Another structure of this formula, one built by analogy with a form of KZnP, in space group P6_3/mmc, lies 1 meV per atom below the crystal, which counts as a tie, and has nearly the same volume.", "No moments survive from a start with parallel spins.", "The band gap is indirect, from A to Γ. The least direct gap lies at Γ.", "At its size, the gap in r²SCAN+rVV10 is typically 20 to 40% too narrow, by our tests, and can be under half the real one."], "on_the_method": {"known_error": "On compounds with a large volume per atom in our tests, it missed measured formation enthalpies by 0.06 eV per atom and volumes by 1.7% on average. Its competing phases and elements may have used any of our builds. Put on one zero, their energies agreed within 0.13 meV per atom in nine of ten, but about one magnetic run in fifty ended in another state."}}, "run_times": {"relaxation_and_ground_state": ["The learned potential PET-MAD, first guess at the structure, which DFT may not use (3 atoms): 14 s on 4 vCPUs (AMD EPYC).", "r²SCAN+rVV10 single point, 2 runs (3 atoms): 5 s (180 k-points, spin-polarised) and 6 s (567 k-points) on 4 vCPUs (Intel Xeon).", "r²SCAN+rVV10 relaxation (3 atoms, 180 k-points, 5 steps): 5 s on 4 vCPUs (Intel Xeon).", "r²SCAN+rVV10 single point with band energies, 2 runs (3 atoms, 180 k-points): 6 s (bands at 6 k-points) and 8 s (bands at 79 k-points) on 4 vCPUs (Intel Xeon).", "Together these used 2.9 vCPU-minutes."]}}